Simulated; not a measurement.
{"formula": "Sr3MnBr8", "space_group": "C222", "property": "electric field gradients and quadrupole couplings", "method": {"name": "r²SCAN+U+rVV10 (U = 1.7 eV on Mn)", "program": "dft", "known_error": "In our tests on 74 crystals, none a known magnet or with a U, 83 quadrupole couplings lay typically 10% from the measured ones, but small ones can be far off, and in four salts with nearly degenerate d orbitals Fe's Mössbauer splittings were mostly 1.6 to 3 times too large."}, "notes": ["The gradients are for atoms at rest. Vzz is the tensor's principal value of largest size. A coupling is the size of eQVzz/h, for the isotope's tabulated quadrupole moment Q (Stone, IAEA, INDC(NDS)-0833, 2021). A site's number counts its element's sites in the structure's order.", "The gradients are those of the magnetic state, whose order, uneven filling of the orbitals or slight distortion can give a site a gradient or an asymmetry that the structure's symmetry forbids. Where it makes a site's atoms differ, the largest is given. An NQR line leaves out the hyperfine field of that order, which would split it.", "The remaining notes are on the crystal's structure and ground state.", "In our tests on five chlorides and bromides, the gap in r²SCAN with a U was up to 1.5 eV too narrow.", "r²SCAN+U+rVV10 can choose the wrong magnetic order, or give one to a crystal that really has none."], "caution": "Some of these results are doubtful; see the notes after them.", "values": {"sites": {"Sr1": {"Vzz_1e21_V_per_m2": 2.5, "asymmetry": 0.7, "isotope": "87Sr", "quadrupole_coupling_size_MHz": 18.4, "highest_NQR_line_MHz": 2.95}, "Sr2": {"Vzz_1e21_V_per_m2": -1.91, "asymmetry": 0.89, "isotope": "87Sr", "quadrupole_coupling_size_MHz": 14.1, "highest_NQR_line_MHz": 2.19}, "Mn": {"Vzz_1e21_V_per_m2": -0.91, "asymmetry": 0.03, "isotope": "55Mn", "quadrupole_coupling_size_MHz": 7.29, "highest_NQR_line_MHz": 2.19}, "Br1": {"Vzz_1e21_V_per_m2": -9.53, "asymmetry": 0.67, "Vzz_axis": "at 89° to its shortest bond (to Sr)", "isotope": "79Br", "quadrupole_coupling_size_MHz": 71.1, "highest_NQR_line_MHz": 38.1}, "Br2": {"Vzz_1e21_V_per_m2": -12.5, "asymmetry": 0.52, "Vzz_axis": "at 90° to its shortest bond (to Mn)", "isotope": "79Br", "quadrupole_coupling_size_MHz": 93.0, "highest_NQR_line_MHz": 48.6}, "Br3": {"Vzz_1e21_V_per_m2": 7.95, "asymmetry": 0.08, "Vzz_axis": "towards a neighbouring Mn", "isotope": "79Br", "quadrupole_coupling_size_MHz": 59.3, "highest_NQR_line_MHz": 29.7}}}, "structure": {"cell": {"a": 8.427, "b": 12.406, "c": 8.512}, "sites": [["Sr", "2a", 0, 0, 0], ["Sr", "4k", 0.25, 0.25, 0.7441], ["Mn", "2d", 0, 0, 0.5], ["Br", "4g", 0, 0.2442, 0], ["Br", "4h", 0, 0.217, 0.5], ["Br", "8l", 0.2324, 0.005, 0.7265]], "relaxed_in": "r²SCAN+U+rVV10 (U = 1.7 eV on Mn)", "starting_structure": "a calculated one from the Alexandria database"}, "ground_state": {"method": "r²SCAN+U+rVV10", "program": "dft", "energy_above_hull_meV_per_atom": 84, "magnetic_order": "ferromagnetic", "kind_of_order_is_decided_in_this_method": false}, "notes_on_the_results": {"notes": ["By Löwdin's projections, Br1's p orbital along the axis of Vzz holds 1.87 electrons, and the two across it 1.79 each on average; Br2's p orbital along the axis of Vzz holds 1.89 electrons, and the two across it 1.80 each on average; Br3's p orbital along the axis of Vzz holds 1.81 electrons, and the two across it 1.84 each on average. These counts move charge from anions to cations, so they compare only between sites with like neighbours, and to about 0.03 electron. In our tests an imbalance of under 0.2 electron followed the gradient poorly.", "Where the asymmetry is near 1, Vzz's sign and axis say little.", "The remaining notes are on the crystal's structure and ground state.", "The magnetic order is undecided, since the lowest states are too close to rank with confidence. The spins lie 7.5 Å or more apart and hardly couple, so they would be paramagnetic at all but the lowest temperatures.", "The gap depends on the order: in r²SCAN+U+rVV10 and on the same k-points, another state, with opposed spins and no net moment, has a gap that is 0.18 eV wider."]}, "run_times": {"this_property": ["r²SCAN+U+rVV10 single point with electric field gradients (12 atoms, 128 k-points, spin-polarised): 53 s on 16 vCPUs (Intel Xeon).", "r²SCAN+U+rVV10 single point (12 atoms, 128 k-points, spin-polarised): 20 s on 16 vCPUs (AMD EPYC).", "Together these used 19 vCPU-minutes."]}}